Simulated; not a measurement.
{"formula": "Ba3NiTa2O9", "space_group": "P-3m1", "property": "the electronic and static permittivities, Born charges and optical vibrations at Γ", "method": {"name": "the dielectric response, starting from the crystal as relaxed in PBE0", "program": "our DFT code", "run_in": "PBE0", "as_run": ["Our DFT code calculated the response to a field and the vibrations at Γ by perturbation theory in PBE0, for the relaxed crystal, in its magnetic order and averaged over that order's domains. The force constants come from a coarser k-mesh than usual, on which soft polar vibrations come out too soft."], "by_quantity": ["birefringence: PBE0, of the electrons alone, at long wavelengths; in size", "refractive index: PBE0, of the electrons alone, at long wavelengths"], "in_general": "Perturbation theory gives the electronic permittivity and, except in most magnets, the Born charges. Where it can't take the ground state's functional, another stands in. Harmonic vibrations give the ions' part. Against measurements, r²SCAN's electronic permittivity was typically 5% off (HSE06's 2%), at worst 31% high or 66% low, and the top frequency 3%. Across 120 crystals, r²SCAN's static permittivity was typically 4% off below 20, and 21% above. Our DFT code gives the electrons' response and force constants. A repeat uses VASP. Our own scripts take slopes where runs give only forces or Berry phases, impose symmetry and sum rules, find the modes, and apply Gonze and Lee's formulas."}, "caution": "Some of these results are doubtful; see the notes after them.", "values": {"electronic_permittivity": 4.3, "static_permittivity": 26.4, "refractive_index": 2.075, "birefringence": 0.014, "lowest_optical_vibration_at_Γ_in_cm⁻¹": 97, "highest_vibration_at_Γ_without_the_longitudinal_shift_in_cm⁻¹": 829, "highest_vibration_at_Γ_with_the_longitudinal_shift_in_cm⁻¹": 830}, "structure": {"cell": {"a": 5.754, "c": 7.08}, "sites": [["Ba", "1a", 0, 0, 0], ["Ba", "2d", "1/3", "2/3", 0.3387], ["Ni", "1b", 0, 0, 0.5], ["Ta", "2d", "1/3", "2/3", 0.8233], ["O", "3e", 0.5, 0, 0], ["O", "6i", 0.1717, 0.8283, 0.6754]], "relaxed_in": "PBE0", "starting_structure": "a measured one from the Crystallography Open Database"}, "notes_on_the_results": {"notes": ["Our DFT code calculated the response to a field and the vibrations at Γ by perturbation theory in PBE0, for the relaxed crystal, in its magnetic order and averaged over that order's domains. The force constants come from a coarser k-mesh than usual, on which soft polar vibrations come out too soft.", "Electronic permittivity ε∞, with the ions held: 4.32 in the plane of a and b and 4.27 along c, with a mean of 4.30. Well below the gap and above the vibrations, the mean gives a refractive index of 2.075, and the birefringence is 0.014, with the lower index for a field along c.", "Born charges in e, as means over directions: Ba1 +2.77 (principal values +2.39, +2.96 and +2.96), Ba2 +2.79, Ni +2.58, Ta +6.60, O1 −2.93 (principal values −5.03, −1.91 and −1.85), O2 −2.56 (principal values −3.90, −1.90 and −1.88).", "Static permittivity, with the ions free and the cell held: 28.2 in the plane of a and b and 22.8 along c, with a mean of 26.4. Of the 22.1 that the ions add to the mean, 5.76 comes from the vibration at 231 cm⁻¹ (kinetic energy 56% O and 43% Ni), 4.77 from that at 223 cm⁻¹ (49% O, 28% Ta and 21% Ni) and 2.87 from that at 131 cm⁻¹ (63% Ba, 18% Ta and 12% O). The lowest vibration that adds 0.1 or more is at 97 cm⁻¹ (90% Ba), and adds 0.13. The polar vibrations' mean frequency, weighted by what each adds and taken over inverse squares, is 189 cm⁻¹.", "Optical vibrations at Γ, without the longitudinal shift, run from 97 to 829 cm⁻¹, and number 42. The lowest one's kinetic energy is 90% Ba, and the highest one's 100% O. With the field that a long polar wave brings, the highest frequency in any direction is 830 cm⁻¹."]}, "run_times": {"this_calculation": ["Our DFT code, PBE0 DFPT Γ-point phonons with their ground state (30 atoms, 12 k-points, spin-polarised): 2.1 h on 32 vCPUs (AMD EPYC).", "Our DFT code, PBE0 single point (30 atoms, 8 k-points, spin-polarised): 26 s on 16 vCPUs (AMD EPYC).", "Our DFT code, PBE0 DFPT permittivity and Born charges with their ground state, 2 runs (30 atoms, spin-polarised): 10 min (8 k-points) and 22 min (24 k-points) on 32 vCPUs.", "Together these used 85 vCPU-hours."]}}